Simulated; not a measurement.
{"formula": "USe2Br", "space_group": "Cmcm", "property": "plasma frequency and Fermi velocity", "method": {"name": "r²SCAN+rVV10", "program": "The DFT code and BoltzTraP2 26.3.1", "known_error": "In our tests on 28 metals, its plasma frequencies missed the measured ones by 13% in the median and were mostly too high, most of all in the magnets Fe and FeSn, at 1.7 and 2.6 times the measured."}, "notes": ["BoltzTraP2 interpolated the bands from 243 irreducible k-points. The sums over the Fermi surface are at 300 K, without spin–orbit coupling. The plasma frequency is Drude's, unscreened. All electrons are taken to have one mean free path λ, which isn't calculated. Correlations that make electrons heavier are left out.", "In reality an actinide's 5f bands are much changed by spin–orbit coupling and by correlation, which are left out, so these figures are only a rough guide wherever those bands reach the Fermi level.", "These are the figures of the magnetic order that is given, and can change much with that order.", "The remaining notes are on the crystal's structure and ground state.", "A partly filled 5f shell has several states in r²SCAN, and a calculation can end in one that is up to 0.1 eV per atom above the lowest, with another gap and another ranking of the magnetic orders.", "The ground state's moments on uranium are the spins alone, without the orbital moments that spin–orbit coupling brings. The real moments on uranium, and their order, may be quite different, or they may vanish.", "r²SCAN puts the filled 5f levels of uranium too high and the empty ones too low, which can close a gap.", "r²SCAN+rVV10 can give a metal moments that are too large, or that the real one lacks, and can choose the wrong order."], "caution": "Some of these results are doubtful; see the notes after them.", "structure": {"cell": {"a": 3.878, "b": 12.795, "c": 8.596}, "sites": [["U", "4c", 0, 0.2449, 0.25], ["Se", "8f", 0, 0.1502, 0.5682], ["Br", "4c", 0, 0.5797, 0.25]], "relaxed_in": "r²SCAN+rVV10", "starting_structure": "a calculated one from the Alexandria database"}, "values": {"plasma_frequency_eV": 1.83, "rms_fermi_velocity_1e5_m_per_s": 3.13, "resistivity_times_mean_free_path_1e-16_ohm_m2": 49.8, "lowest_plasma_frequency_eV": 0.1, "highest_plasma_frequency_eV": 2.56, "resistivity_times_mean_free_path_along_best_axis_1e-16_ohm_m2": 25.8, "resistivity_times_mean_free_path_along_worst_axis_1e-16_ohm_m2": null}, "ground_state": {"method": "r²SCAN+rVV10", "program": "dft", "energy_above_hull_meV_per_atom": 113, "magnetic_order": "antiferromagnetic", "kind_of_order_is_decided_in_this_method": false}, "notes_on_the_results": {"notes": ["The plasma frequency is 2.56 eV along c, 1.86 along a and 0.10 along b, with a root mean square of 1.83. On their own k-mesh, these sums have 0.35 states per eV and atom at the Fermi level.", "The resistivity times λ is 25.8 × 10⁻¹⁶ Ω m² along c, 46.8 along a and 24000 along b, with a harmonic mean of 49.8. A product of over 999 isn't given as a value, since it is only rough, and the k-mesh's noise can make it far too low.", "A plasma frequency under 0.2 eV may be mostly the k-mesh's noise.", "The remaining notes are on the crystal's structure and ground state.", "The magnetic order is undecided, since the lowest states are too close to rank with confidence."]}, "run_times": {"this_property": ["r²SCAN+rVV10 single point with band energies, 5 runs (16 atoms, 216 k-points, spin-polarised): from 19 s (bands at 44 k-points) to 2.2 min (bands at 320 k-points) on 16 vCPUs, summing to 4.5 min.", "BoltzTraP2, band interpolation and Boltzmann transport, 3 runs (16 atoms): from 3 s (12 bands, 102 irreducible k-points) to 4 s (10 bands, 44 irreducible k-points) on 4 vCPUs (AMD EPYC), summing to 10 s.", "Together these used 72 vCPU-minutes."]}}